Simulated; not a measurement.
{"material": "amorphous Pr₂Si₂O₇ on GaP", "family": "amorphous insulators on silicon, germanium and other cubic channels", "design": {"channel": "GaP", "host": "Pr", "guest": "Si", "share": 0.5, "nitrogen": 0}, "what": "one cell of amorphous Pr₂Si₂O₇", "formula": "Pr18O63Si18", "method": "Quenched from the melt with the learned potential PET-MAD, which also gave the vibrations, and relaxed with its cell in r²SCAN (our DFT code). The gap with vibrations is from one snapshot, so its difference from the gap at rest is noisy. A gap is at Γ. It passes over one filled level for every 20 anions, and up to as many empty ones that are spread over fewer than ten atoms. The optical permittivity is from r²SCAN in VASP.", "check_against_measurements": {"summary": "This method failed its check, against internal photoemission from one group on 12 channels and photoemission from seven groups on silicon. Between channels, a change in the insulator's conduction edge over the channel's valence edge was 0.68 eV off (root mean square), where 0.5 was allowed and predicting no change gives 0.70. A change of insulator was 0.69 eV off for electrons, against 0.64, and 0.87 for holes, against 0.92. Without silica, both were about twice as far off as predicting no change. Against internal photoemission, the conduction edges of insulators other than silica lay 0.5 eV too low on silicon, on average, and 0.5 eV too high on germanium. Barriers for holes were 0.7 eV too high on average, and Al₂O₃'s and HfO₂'s on silicon 0.9 to 2.3 eV too high. Nine of the alloy channels weren't compared, SiGe among them. The channel's gap, which the barrier for electrons subtracts, is unchecked, as are the density, the permittivity and the bonds.", "properties": {}}, "known_limit": "Where our DFT code holds a lanthanide's 4f shell in the core, it uses pslibrary's PAW files with an added f projector. That projector was set by agreement with VASP, so a repeat in VASP isn't wholly independent.", "caveats": ["The learned potential treated Pr as La. DFT has Pr with its 4f shell in the core, so the edges leave out any 4f levels.", "By our own rule, a cell is partly crystallised if its cations' strongest Bragg peak is over half a perfect crystal's. Glassy ones have 0.15 to 0.4 of it, and some lie between.", "The hybrid's gaps of these glasses can miss those of real films by about 2 eV either way. Silica's is 9.9 eV against a measured 8.9 (Afanas'ev and Stesmans, 2000)."], "quench_ps": 13.8, "partly_crystallised": false, "density_g_cm3": 4.635, "optical_permittivity_zz": 3.19, "gap_ev": {"r2scan": 4.726, "hse06": 5.688, "dielectric_dependent_pbe0": 6.996, "dielectric_dependent_pbe0_with_vibrations": 6.861}, "cations": {"Pr": {"anions_around": 7.222, "median_bond_angstrom": 2.511}, "Si": {"anions_around": 4.0, "median_bond_angstrom": 1.628}}, "largest_force_left_ev_angstrom": 0.021, "structure_from_learned_potential": {"lattice_angstrom": [[11.403, 0.0, 0.0], [0.0, 11.403, 0.0], [0.0, 0.0, 11.403]], "sites_fractional": [["O", 0.3544, 0.5444, 0.391], ["Pr", 0.4581, 0.8582, 0.4666], ["Pr", 0.9382, 0.4991, 0.4386], ["O", 0.4552, 0.9794, 0.1054], ["O", 0.3471, 0.1651, 0.7188], ["O", 0.5534, 0.5472, 0.2671], ["O", 0.7636, 0.687, 0.808], ["Pr", 0.243, 0.3707, 0.4883], ["O", 0.0567, 0.3539, 0.5687], ["O", 0.7434, 0.495, 0.4932], ["Si", 0.0562, 0.2037, 0.2941], ["O", 0.1665, 0.5675, 0.5717], ["O", 0.1212, 0.4486, 0.9966], ["O", 0.5169, 0.5156, 0.9007], ["O", 0.0609, 0.9432, 0.0468], ["Pr", 0.179, 0.0379, 0.843], ["O", 0.6141, 0.1422, 0.1724], ["O", 0.3226, 0.7324, 0.5677], ["Si", 0.6716, 0.1889, 0.5085], ["O", 0.8229, 0.4342, 0.2629], ["O", 0.4435, 0.2816, 0.3217], ["Pr", 0.4485, 0.625, 0.0731], ["O", 0.0572, 0.0594, 0.249], ["O", 0.6412, 0.9347, 0.2542], ["Si", 0.2385, 0.5823, 0.3109], ["O", 0.1876, 0.1298, 0.0548], ["O", 0.3055, 0.3996, 0.6954], ["O", 0.9193, 0.336, 0.7865], ["Si", 0.853, 0.4871, 0.1363], ["Si", 0.0495, 0.5703, 0.0134], ["Pr", 0.6193, 0.3468, 0.2089], ["Si", 0.358, 0.8808, 0.1451], ["O", 0.86, 0.3915, 0.0316], ["O", 0.0011, 0.089, 0.8155], ["O", 0.5225, 0.4393, 0.4861], ["O", 0.9586, 0.201, 0.394], ["O", 0.5459, 0.6668, 0.4643], ["Pr", 0.7229, 0.6868, 0.5994], ["O", 0.4364, 0.4041, 0.0856], ["O", 0.6293, 0.3371, 0.9835], ["O", 0.6002, 0.757, 0.0465], ["Si", 0.3093, 0.2892, 0.784], ["Pr", 0.9631, 0.7639, 0.7643], ["O", 0.3257, 0.1678, 0.4853], ["Si", 0.5002, 0.3847, 0.9571], ["Si", 0.4414, 0.1664, 0.3993], ["Pr", 0.7119, 0.7356, 0.2211], ["O", 0.659, 0.8819, 0.5067], ["Si", 0.4987, 0.5526, 0.3971], ["Si", 0.1397, 0.0251, 0.1354], ["O", 0.1885, 0.7002, 0.3764], ["Pr", 0.0719, 0.4657, 0.743], ["O", 0.4492, 0.0465, 0.3199], ["O", 0.1648, 0.826, 0.8373], ["Si", 0.2262, 0.7454, 0.9353], ["Si", 0.1906, 0.7008, 0.5305], ["O", 0.8667, 0.8653, 0.9361], ["O", 0.1273, 0.6902, 0.0218], ["O", 0.8788, 0.8735, 0.1744], ["O", 0.9239, 0.5944, 0.6423], ["Si", 0.643, 0.4319, 0.567], ["Pr", 0.9774, 0.2407, 0.9652], ["O", 0.7455, 0.5713, 0.0927], ["Si", 0.5439, 0.0265, 0.2079], ["O", 0.4125, 0.7903, 0.2369], ["Pr", 0.9676, 0.1834, 0.633], ["O", 0.9711, 0.5855, 0.8947], ["Si", 0.2965, 0.0914, 0.6039], ["Pr", 0.231, 0.3532, 0.1454], ["O", 0.1884, 0.2431, 0.3224], ["Pr", 0.6591, 0.8348, 0.8774], ["Pr", 0.4266, 0.6075, 0.7163], ["Pr", 0.0062, 0.8279, 0.3535], ["O", 0.2385, 0.9414, 0.1956], ["O", 0.3195, 0.8199, 0.0198], ["O", 0.8691, 0.0709, 0.0585], ["O", 0.7095, 0.2241, 0.3788], ["Pr", 0.7576, 0.4887, 0.8724], ["O", 0.0842, 0.7911, 0.5516], ["O", 0.0251, 0.2739, 0.1746], ["Si", 0.9141, 0.9355, 0.0476], ["O", 0.5509, 0.7577, 0.7212], ["O", 0.6763, 0.2977, 0.5998], ["O", 0.6229, 0.5058, 0.685], ["O", 0.5397, 0.1389, 0.5008], ["Pr", 0.8119, 0.0823, 0.2611], ["O", 0.8667, 0.9575, 0.4289], ["O", 0.8313, 0.8821, 0.6519], ["O", 0.7553, 0.0907, 0.5737], ["O", 0.1569, 0.0913, 0.6265], ["O", 0.1458, 0.477, 0.3332], ["O", 0.9741, 0.5673, 0.136], ["O", 0.2736, 0.5733, 0.1768], ["Si", 0.7777, 0.9497, 0.5397], ["O", 0.3583, 0.9685, 0.5988], ["O", 0.1801, 0.2665, 0.8375], ["O", 0.4104, 0.3034, 0.8827], ["O", 0.8703, 0.6917, 0.3715], ["O", 0.3098, 0.6439, 0.8847]]}, "structure_after_r2scan": {"lattice_angstrom": [[11.389, -0.044, -0.022], [-0.044, 11.606, 0.154], [-0.022, 0.154, 10.98]], "sites_fractional": [["O", 0.3561, 0.5413, 0.3912], ["Pr", 0.4629, 0.8556, 0.4804], ["Pr", 0.9455, 0.5066, 0.436], ["O", 0.4476, 0.9813, 0.1106], ["O", 0.337, 0.1597, 0.7311], ["O", 0.5562, 0.558, 0.2566], ["O", 0.7659, 0.6816, 0.8004], ["Pr", 0.2453, 0.3674, 0.4873], ["O", 0.0574, 0.3571, 0.5631], ["O", 0.7517, 0.4973, 0.4929], ["Si", 0.0532, 0.2009, 0.2981], ["O", 0.1709, 0.5645, 0.5763], ["O", 0.1249, 0.4509, 0.9922], ["O", 0.5048, 0.5158, 0.8955], ["O", 0.0633, 0.9473, 0.0463], ["Pr", 0.1685, 0.0392, 0.8474], ["O", 0.6135, 0.1434, 0.1681], ["O", 0.3208, 0.7315, 0.5673], ["Si", 0.6741, 0.1887, 0.5132], ["O", 0.816, 0.4368, 0.2675], ["O", 0.4406, 0.2767, 0.318], ["Pr", 0.4491, 0.628, 0.066], ["O", 0.0561, 0.0584, 0.2551], ["O", 0.6458, 0.9357, 0.2451], ["Si", 0.2393, 0.581, 0.307], ["O", 0.19, 0.1308, 0.0568], ["O", 0.3078, 0.3946, 0.6949], ["O", 0.9128, 0.3404, 0.7829], ["Si", 0.8513, 0.4873, 0.1358], ["Si", 0.0526, 0.5685, 0.0139], ["Pr", 0.6174, 0.345, 0.2119], ["Si", 0.356, 0.8795, 0.1557], ["O", 0.8564, 0.3896, 0.034], ["O", 0.9894, 0.0935, 0.8185], ["O", 0.5341, 0.4338, 0.4719], ["O", 0.9541, 0.1948, 0.3999], ["O", 0.5443, 0.6608, 0.469], ["Pr", 0.7295, 0.6834, 0.5871], ["O", 0.436, 0.4084, 0.0938], ["O", 0.6253, 0.3447, 0.9831], ["O", 0.5983, 0.7624, 0.0379], ["Si", 0.3031, 0.2855, 0.7897], ["Pr", 0.9669, 0.7585, 0.7626], ["O", 0.3248, 0.1694, 0.4892], ["Si", 0.4941, 0.3879, 0.9596], ["Si", 0.4433, 0.1654, 0.4052], ["Pr", 0.7141, 0.7381, 0.2136], ["O", 0.6656, 0.882, 0.4982], ["Si", 0.5014, 0.5535, 0.3913], ["Si", 0.1413, 0.0261, 0.1407], ["O", 0.1815, 0.6934, 0.3726], ["Pr", 0.0739, 0.4621, 0.7448], ["O", 0.4599, 0.0444, 0.3327], ["O", 0.1625, 0.8341, 0.8367], ["Si", 0.2265, 0.7499, 0.9343], ["Si", 0.1898, 0.6964, 0.5311], ["O", 0.8705, 0.8679, 0.9297], ["O", 0.1245, 0.6901, 0.0188], ["O", 0.8804, 0.875, 0.1748], ["O", 0.929, 0.593, 0.6377], ["Si", 0.6503, 0.4299, 0.5637], ["Pr", 0.9744, 0.2417, 0.965], ["O", 0.7534, 0.5774, 0.0821], ["Si", 0.5452, 0.0275, 0.2075], ["O", 0.412, 0.7938, 0.2554], ["Pr", 0.9622, 0.1901, 0.6312], ["O", 0.9719, 0.5828, 0.8914], ["Si", 0.2909, 0.0888, 0.6086], ["Pr", 0.2334, 0.3522, 0.1452], ["O", 0.185, 0.2422, 0.3261], ["Pr", 0.6667, 0.8335, 0.8588], ["Pr", 0.4293, 0.6054, 0.708], ["Pr", 0.0078, 0.8326, 0.3552], ["O", 0.2351, 0.9387, 0.2058], ["O", 0.3178, 0.8165, 0.0285], ["O", 0.8708, 0.071, 0.0549], ["O", 0.7078, 0.2186, 0.3756], ["Pr", 0.7615, 0.4863, 0.8668], ["O", 0.0845, 0.7846, 0.5569], ["O", 0.0213, 0.2705, 0.1735], ["Si", 0.9158, 0.9386, 0.0433], ["O", 0.5507, 0.7611, 0.7014], ["O", 0.69, 0.2986, 0.6007], ["O", 0.6215, 0.5016, 0.683], ["O", 0.5384, 0.1501, 0.5171], ["Pr", 0.8097, 0.0784, 0.2592], ["O", 0.8754, 0.9611, 0.4334], ["O", 0.828, 0.8772, 0.6593], ["O", 0.7563, 0.0874, 0.5785], ["O", 0.1503, 0.0902, 0.6258], ["O", 0.1496, 0.4732, 0.3278], ["O", 0.978, 0.5593, 0.1409], ["O", 0.2751, 0.5773, 0.1688], ["Si", 0.7805, 0.9493, 0.5422], ["O", 0.3545, 0.9697, 0.6048], ["O", 0.1698, 0.2688, 0.8383], ["O", 0.4007, 0.301, 0.8958], ["O", 0.8679, 0.6975, 0.3769], ["O", 0.3102, 0.6545, 0.8773]]}, "run_times": ["r²SCAN and HSE06 on the channel's crystal in our DFT code (8 atoms): 15 s on 16 vCPUs (AMD EPYC).", "melt, quench and vibrations of the glass with PET-MAD, 6 runs (99 atoms): 2,233 to 3,428 s each on 4 vCPUs (AMD EPYC).", "r²SCAN relaxation of the glass in our DFT code, 6 runs (99 atoms): 174 to 683 s each on 16 vCPUs (AMD EPYC, Intel Xeon).", "levels of the glass in our DFT code, once with HSE06 and twice with dielectric-dependent PBE0, 6 runs (99 atoms): 172 to 386 s each on 16 vCPUs (AMD EPYC, Intel Xeon).", "melt and quench of the insulator on the channel with PET-MAD, 10 runs (221 atoms): 524 to 1,483 s each on 16 vCPUs (AMD EPYC, Intel Xeon).", "r²SCAN relaxation of the stack in our DFT code, 10 runs (221 atoms): 180 to 525 s each on 16 vCPUs (AMD EPYC, Intel Xeon)."]}